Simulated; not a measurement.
{"formula": "Ni5Rh4", "space_group": "I4/mmm", "property": "plasma frequency and Fermi velocity", "method": {"name": "r²SCAN", "program": "The DFT code and BoltzTraP2 26.3.1", "known_error": "In our tests on 28 metals, its plasma frequencies missed the measured ones by 13% in the median and were mostly too high, most of all in the magnets Fe and FeSn, at 1.7 and 2.6 times the measured."}, "notes": ["BoltzTraP2 interpolated the bands from 457 irreducible k-points. The sums over the Fermi surface are at 300 K, without spin–orbit coupling. The plasma frequency is Drude's, unscreened. All electrons are taken to have one mean free path λ, which isn't calculated. Correlations that make electrons heavier are left out.", "These are the figures of the magnetic order that is given, and can change much with that order.", "The remaining notes are on the crystal's structure and ground state.", "r²SCAN can give a metal moments that are too large, or that the real one lacks, and can choose the wrong order."], "caution": "The crystal's structure or ground state is in some doubt; see the notes after the results.", "values": {"plasma_frequency_eV": 5.15, "rms_fermi_velocity_1e5_m_per_s": 3.77, "resistivity_times_mean_free_path_1e-16_ohm_m2": 9.04, "lowest_plasma_frequency_eV": 4.94, "highest_plasma_frequency_eV": 5.54, "resistivity_times_mean_free_path_along_best_axis_1e-16_ohm_m2": 7.53, "resistivity_times_mean_free_path_along_worst_axis_1e-16_ohm_m2": 10.1, "spin_polarisation_of_current_percent": 53}, "structure": {"cell": {"a": 7.739, "c": 3.678}, "sites": [["Ni", "2a", 0, 0, 0], ["Ni", "8h", 0.3351, 0.3351, 0], ["Rh", "8i", 0.326, 0, 0]], "relaxed_in": "r²SCAN", "starting_structure": "a calculated one from the Alexandria database"}, "ground_state": {"method": "r²SCAN", "program": "dft", "energy_above_hull_meV_per_atom": 29, "magnetic_order": "ferromagnetic"}, "notes_on_the_results": {"notes": ["The plasma frequency is 4.94 eV in the ab plane and 5.54 along c, with a root mean square of 5.15.", "The resistivity times λ is 10.1 × 10⁻¹⁶ Ω m² in the ab plane and 7.53 along c, with a harmonic mean of 9.04.", "The mean plasma frequency is 4.51 eV for the majority spin and 2.49 eV for the minority spin, which add in squares. In these sums the two spins have 0.27 and 0.60 states per eV and atom, with root-mean-square velocities of 5.94 and 2.20 × 10⁵ m/s. With one relaxation time, the current's spin polarisation is 53%, in favour of the majority spin.", "The remaining notes are on the crystal's structure and ground state.", "The ground state leaves out spin–orbit coupling, which is strong on Rh, and can change or remove the moments, and with them the order and any gap."]}, "run_times": {"this_property": ["r²SCAN single point with band energies, 6 runs (9 atoms, 1,029 k-points, spin-polarised): from 9 s (bands at 78 k-points) to 47 s (bands at 320 k-points) on 16 vCPUs, summing to 2.5 min.", "BoltzTraP2, band interpolation and Boltzmann transport, 3 runs (9 atoms, 24 bands): from 30 s (78 irreducible k-points) to 37 s (457 irreducible k-points) on 4 vCPUs (Intel Xeon), summing to 1.7 min.", "Together these used 47 vCPU-minutes."]}}